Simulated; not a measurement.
{"material": "amorphous SiO₂/largely crystalline HfO₂ with an oxide layer of 75% Al and 25% Po", "family": "dipole layers between amorphous silica and largely crystalline hafnia", "design": {"dopant": "Po", "codopant": "Al", "share": 75}, "added_cations_1e14_per_cm2": {"Al": 5.44, "Po": 1.81}, "method": "Learned potentials made this structure. NEP89 quenched the two films, and PET-MAD relaxed them, and then, with every mass set to 25 u, melted the middle of the stack at 5000 K, held it at 3200 K for 4.5 ps, cooled it to 1400 K in 9 ps and then to 100 K, and relaxed it. r²SCAN at 500 eV (PAW, Γ point, dipole correction) then relaxed it for up to 12 steps, towards 0.12 eV/Å. Atoms tagged 0 stayed where the potentials put them, and those tagged 2 moved as one body. The undoped stacks' and crystalline oxides' values were calculated beforehand in the DFT code, with the same PAW files. A threshold shift is the vacuum step of a blank, which is the same stack with a layer of HfO₂, less this stack's.", "check_against_measurements": "This method missed its check: for six elements, differences between mean shifts were 0.32 V off, where 0.25 was allowed and predicting no change gives 0.44. That supports a large change's direction, and not its size. The other quantities are unchecked. Measured with Al alone, in other stacks: +40 mV for each 10¹⁴/cm² (Suarez-Segovia et al., IEEE Electron Device Letters), and +0.12 V for 0.56 nm of its oxide (Zheng et al., IEEE Transactions on Electron Devices, 2022). No measured shift was compared for Po.", "limits": "There is no silicon channel, gate metal or fixed charge, and the layer was put at the interface by hand. The potentials have no explicit long-range electrostatics. PET-MAD's energies favour large dipoles more than r²SCAN's do, so it probably exaggerates differences between layers. The slab's free faces can set its gap. The melt's height is fixed by an assumed volume for each oxide, which the added thickness mostly repeats.", "note": "This is one small glass. Its step scatters from glass to glass by 0.6 to 1.2 V, depending on the layer, so only the mean of many is a prediction. A state's shares are as the DFT code divides it among the atoms, and another division would give other shares.", "zero_of_the_shifts": "The blank only adds HfO₂ to HfO₂, which should shift nothing, yet its vacuum step lies 0.26 ± 0.05 V from that of the stack with no layer, for an unknown cause. So the zero of these shifts is unsure by about that much, and those from the blank were mostly more negative than the measured ones.", "threshold_shift_of_all_cells_V": {"mean": -0.368, "standard_error": 0.079, "cells": 126, "mean_from_the_stack_with_no_layer": -0.106}, "r2SCAN": {"vacuum_step_hafnia_less_silica_eV": -0.995, "slab_gap_eV": 3.998, "highest_filled_state_shares": {"O": 0.94, "Si": 0.0, "Hf": 0.06, "Al": 0.0, "Po": 0.0}, "lowest_empty_state_shares": {"O": 0.47, "Si": 0.02, "Hf": 0.03, "Al": 0.01, "Po": 0.47}, "threshold_shift_V": -0.3, "largest_force_left_eV_per_angstrom": 0.047, "dopants": {"Al": {"effective_coordination_number": 4.39, "oxygen_bond_angstrom": 1.804, "share_of_its_oxygens_on_Si": 0.35, "share_of_its_oxygens_on_Hf": 0.7}, "Po": {"effective_coordination_number": 2.95, "oxygen_bond_angstrom": 2.014, "share_of_its_oxygens_on_Si": 0.17, "share_of_its_oxygens_on_Hf": 0.67}}, "Si_O_Si_bridges": 42, "oxygens_on_one_Si": 12, "O_O_bonds": 0}, "structure_from_the_learned_potentials": {"cell_angstrom": [10.5, 10.5, 29.0], "elements": "O O Si O O O O Si O O O Si O O O Si O Si Si O O O O O O O Si O Si Si O O O Si O O Si O Si O Si O O O O Si O O Si O Si O O O O Si O O Si O O Si Si O O Si Si O Si Si O O O O Hf O O O O O O O O O Hf Hf O Hf Hf O O Hf O Hf O O O Hf O Hf Hf O O O O O O Hf Hf O O O Hf Hf O O Hf O Hf O O Hf O O O Hf O O O O Hf Hf O Hf O O O Hf O O O O Hf Hf Al Al O O O O Po O Al O Al O O O Al O Al Po O O O", "tags": "100010011000011001001011001001101010111110011001111100111000010011110011221211122212221211122112112121212221221112121211222212211112221121112121111111111111111111111", "positions_angstrom": [[6.488, 9.086, 10.137], [10.329, 9.98, 5.707], [3.38, 1.358, 6.41], [6.757, 5.049, 8.604], [0.68, 9.288, 10.215], [6.169, 8.656, 5.907], [4.841, 9.188, 8.089], [3.774, 8.398, 12.181], [0.305, 2.656, 10.903], [3.032, 5.545, 5.482], [8.821, 7.913, 5.783], [7.364, 7.682, 6.45], [7.902, 3.769, 6.635], [8.548, 7.335, 10.428], [4.182, 2.481, 14.194], [0.332, 0.782, 6.525], [10.494, 8.426, 7.815], [4.053, 2.122, 9.428], [10.331, 9.633, 8.904], [9.469, 2.91, 8.631], [9.043, 4.749, 10.719], [4.723, 3.605, 9.231], [5.622, 4.9, 11.125], [5.092, 0.864, 9.809], [10.488, 4.592, 6.927], [1.016, 7.548, 5.516], [10.089, 3.736, 9.943], [3.54, 8.05, 6.144], [9.413, 3.357, 7.07], [5.711, 5.867, 12.398], [8.835, 7.552, 14.89], [0.295, 0.471, 8.129], [2.909, 2.292, 10.54], [10.304, 8.426, 6.185], [5.322, 5.185, 13.835], [1.853, 0.997, 6.09], [1.047, 9.49, 11.789], [7.289, 6.257, 12.395], [4.193, 8.567, 15.226], [1.642, 0.503, 11.899], [1.673, 2.086, 11.587], [9.912, 2.078, 6.203], [6.963, 6.157, 6.147], [7.087, 2.87, 10.306], [0.796, 4.7, 9.393], [3.625, 4.202, 6.248], [1.872, 6.428, 7.647], [2.16, 8.35, 12.169], [7.825, 8.438, 9.495], [4.073, 9.247, 10.815], [6.139, 4.117, 9.826], [1.884, 2.854, 12.986], [3.558, 1.579, 8.017], [3.666, 2.724, 5.558], [10.479, 9.718, 15.765], [5.075, 9.716, 9.636], [4.195, 8.99, 13.65], [4.324, 0.111, 5.943], [2.386, 6.914, 6.164], [5.187, 4.408, 6.615], [7.48, 7.823, 8.05], [8.677, 6.138, 11.528], [4.714, 9.126, 6.488], [2.556, 3.998, 7.471], [7.678, 9.875, 14.343], [9.805, 6.418, 14.274], [2.609, 2.68, 14.454], [8.882, 1.197, 12.416], [6.7, 4.818, 6.992], [1.29, 4.928, 7.883], [9.818, 6.322, 12.653], [8.775, 9.739, 9.322], [6.373, 5.866, 23.454], [1.122, 8.62, 21.693], [2.11, 5.928, 16.041], [1.114, 5.893, 21.502], [6.273, 2.06, 19.401], [1.376, 7.513, 17.567], [1.637, 4.934, 17.742], [4.626, 8.622, 21.682], [4.625, 0.647, 21.497], [6.373, 0.616, 23.449], [9.649, 1.824, 15.258], [2.87, 5.868, 23.448], [9.875, 9.74, 21.991], [8.121, 1.903, 23.086], [2.946, 4.754, 19.82], [8.121, 7.152, 23.084], [0.915, 1.007, 19.405], [2.58, 2.119, 19.74], [6.621, 7.273, 19.253], [4.622, 1.905, 23.08], [4.621, 3.371, 21.691], [4.398, 1.206, 19.437], [6.244, 4.739, 19.785], [9.872, 8.305, 23.518], [2.778, 10.084, 19.925], [8.134, 1.076, 19.442], [6.37, 8.308, 23.505], [4.684, 6.213, 19.37], [4.622, 7.157, 23.075], [7.937, 9.101, 17.099], [6.37, 3.057, 23.515], [1.015, 2.393, 17.826], [1.118, 3.368, 21.69], [9.87, 5.863, 23.454], [8.128, 8.617, 21.693], [9.42, 0.087, 14.136], [9.868, 4.487, 21.984], [9.869, 3.055, 23.511], [10.037, 7.507, 19.554], [9.954, 4.894, 19.818], [9.979, 8.707, 17.671], [2.869, 4.488, 21.984], [9.625, 10.097, 19.186], [2.876, 8.307, 23.505], [2.894, 8.848, 18.335], [9.876, 0.615, 23.463], [8.405, 6.121, 19.303], [2.394, 4.113, 15.265], [2.87, 3.056, 23.51], [2.875, 9.74, 21.98], [8.128, 0.641, 21.506], [4.624, 5.892, 21.498], [6.018, 3.954, 15.9], [1.121, 1.904, 23.082], [2.877, 0.616, 23.447], [4.532, 7.75, 17.991], [9.785, 2.02, 19.907], [6.611, 10.007, 19.77], [6.145, 3.619, 18.012], [6.372, 4.488, 21.985], [8.119, 3.364, 21.691], [1.119, 7.154, 23.082], [6.722, 6.746, 15.879], [7.834, 4.852, 17.681], [8.12, 5.891, 21.502], [1.133, 6.188, 19.378], [4.816, 5.286, 17.568], [8.091, 2.148, 17.652], [1.118, 0.645, 21.502], [1.338, 10.197, 17.805], [6.379, 9.74, 21.98], [6.169, 8.936, 18.122], [7.366, 8.504, 15.412], [1.584, 10.431, 16.028], [0.832, 6.592, 14.781], [10.357, 9.386, 12.842], [2.833, 7.321, 19.729], [6.839, 2.894, 13.258], [9.751, 3.077, 16.776], [4.199, 2.8, 18.056], [5.581, 3.443, 14.292], [3.917, 6.879, 15.452], [8.23, 5.946, 16.284], [4.534, 10.283, 18.074], [9.197, 5.091, 15.077], [9.177, 6.838, 17.456], [2.555, 3.485, 18.52], [4.633, 7.032, 12.097], [5.335, 5.683, 15.832], [7.014, 1.48, 11.894], [2.933, 9.233, 16.012], [5.622, 8.982, 15.857], [2.001, 1.38, 15.206]]}, "structure_after_r2SCAN": {"cell_angstrom": [10.5, 10.5, 29.0], "elements": "O O Si O O O O Si O O O Si O O O Si O Si Si O O O O O O O Si O Si Si O O O Si O O Si O Si O Si O O O O Si O O Si O Si O O O O Si O O Si O O Si Si O O Si Si O Si Si O O O O Hf O O O O O O O O O Hf Hf O Hf Hf O O Hf O Hf O O O Hf O Hf Hf O O O O O O Hf Hf O O O Hf Hf O O Hf O Hf O O Hf O O O Hf O O O O Hf Hf O Hf O O O Hf O O O O Hf Hf Al Al O O O O Po O Al O Al O O O Al O Al Po O O O", "tags": "100010011000011001001011001001101010111110011001111100111000010011110011221211122212221211122112112121212221221112121211222212211112221121112121111111111111111111111", "positions_angstrom": [[6.488, 9.087, 10.14], [10.329, 9.98, 5.707], [3.38, 1.358, 6.41], [6.757, 5.049, 8.604], [0.762, 9.359, 10.171], [6.169, 8.656, 5.907], [4.841, 9.188, 8.089], [3.798, 8.559, 12.058], [0.368, 2.656, 10.831], [3.032, 5.545, 5.482], [8.821, 7.913, 5.783], [7.364, 7.682, 6.45], [7.902, 3.769, 6.635], [8.603, 7.342, 10.307], [4.288, 2.708, 14.005], [0.332, 0.782, 6.525], [10.494, 8.426, 7.815], [4.108, 2.108, 9.404], [10.331, 9.633, 8.904], [9.469, 2.91, 8.631], [9.047, 4.74, 10.693], [4.723, 3.605, 9.231], [5.595, 4.997, 11.056], [5.215, 0.903, 9.727], [10.488, 4.592, 6.927], [1.016, 7.548, 5.516], [10.103, 3.738, 9.923], [3.54, 8.05, 6.144], [9.413, 3.357, 7.07], [5.741, 6.034, 12.256], [8.875, 7.857, 14.606], [0.295, 0.471, 8.129], [2.985, 2.187, 10.535], [10.304, 8.426, 6.185], [5.332, 5.394, 13.694], [1.853, 0.997, 6.09], [1.056, 9.56, 11.751], [7.334, 6.339, 12.268], [4.264, 8.908, 15.0], [1.591, 0.59, 12.013], [1.721, 2.142, 11.552], [9.912, 2.078, 6.203], [6.963, 6.157, 6.147], [7.058, 2.908, 10.328], [0.796, 4.723, 9.389], [3.625, 4.202, 6.248], [1.872, 6.428, 7.647], [2.194, 8.456, 12.163], [7.828, 8.467, 9.47], [4.005, 9.373, 10.674], [6.13, 4.138, 9.815], [1.973, 3.08, 12.83], [3.558, 1.579, 8.017], [3.666, 2.724, 5.558], [10.571, 10.006, 15.482], [5.117, 9.765, 9.585], [4.304, 9.297, 13.417], [4.324, 0.111, 5.943], [2.386, 6.914, 6.164], [5.187, 4.408, 6.615], [7.48, 7.823, 8.05], [8.724, 6.173, 11.416], [4.714, 9.126, 6.488], [2.556, 3.998, 7.471], [7.674, 10.189, 14.033], [9.871, 6.71, 14.058], [2.729, 2.996, 14.283], [8.935, 1.37, 12.155], [6.7, 4.818, 6.992], [1.29, 4.928, 7.883], [9.905, 6.459, 12.462], [8.78, 9.764, 9.322], [6.406, 6.308, 23.151], [1.156, 9.062, 21.39], [2.202, 6.289, 15.801], [1.148, 6.334, 21.199], [6.314, 2.459, 19.137], [1.445, 7.868, 17.272], [1.661, 5.285, 17.451], [4.66, 9.064, 21.378], [4.658, 1.089, 21.193], [6.406, 1.058, 23.146], [9.716, 2.069, 14.98], [2.904, 6.309, 23.144], [9.909, 10.182, 21.688], [8.154, 2.345, 22.783], [2.986, 5.17, 19.51], [8.155, 7.594, 22.78], [0.946, 1.425, 19.109], [2.609, 2.54, 19.449], [6.674, 7.672, 18.94], [4.656, 2.347, 22.777], [4.655, 3.812, 21.388], [4.425, 1.602, 19.138], [6.256, 5.162, 19.502], [9.906, 8.747, 23.215], [2.832, 10.517, 19.623], [8.18, 1.485, 19.151], [6.404, 8.749, 23.202], [4.709, 6.618, 19.077], [4.656, 7.599, 22.772], [8.003, 9.454, 16.796], [6.404, 3.499, 23.212], [1.025, 2.767, 17.514], [1.152, 3.81, 21.387], [9.903, 6.305, 23.151], [8.162, 9.059, 21.39], [9.471, 0.305, 13.881], [9.901, 4.929, 21.68], [9.902, 3.497, 23.208], [10.083, 7.93, 19.257], [10.001, 5.317, 19.52], [10.025, 9.081, 17.412], [2.902, 4.93, 21.68], [9.665, 10.511, 18.899], [2.909, 8.748, 23.201], [2.944, 9.244, 18.066], [9.909, 1.056, 23.159], [8.447, 6.53, 19.02], [2.561, 4.471, 15.017], [2.903, 3.498, 23.207], [2.909, 10.181, 21.676], [8.161, 1.083, 21.202], [4.657, 6.334, 21.195], [6.121, 4.276, 15.714], [1.154, 2.345, 22.779], [2.91, 1.057, 23.144], [4.581, 8.151, 17.709], [9.82, 2.447, 19.591], [6.66, 10.415, 19.466], [6.194, 4.002, 17.784], [6.406, 4.93, 21.682], [8.152, 3.806, 21.388], [1.153, 7.596, 22.779], [6.761, 7.076, 15.585], [7.882, 5.234, 17.444], [8.153, 6.333, 21.198], [1.17, 6.58, 19.077], [4.813, 5.667, 17.274], [8.136, 2.508, 17.328], [1.151, 1.087, 21.198], [1.366, 10.556, 17.537], [6.412, 10.182, 21.677], [6.222, 9.334, 17.836], [7.408, 8.821, 15.142], [1.643, 10.766, 15.778], [0.893, 6.901, 14.56], [10.282, 9.415, 12.684], [2.864, 7.734, 19.447], [6.978, 3.043, 13.219], [9.793, 3.379, 16.441], [4.242, 3.186, 17.766], [5.682, 3.666, 14.161], [3.995, 7.241, 15.175], [8.269, 6.295, 16.039], [4.583, 10.675, 17.783], [9.249, 5.401, 14.872], [9.246, 7.201, 17.168], [2.605, 3.877, 18.229], [4.7, 7.225, 11.962], [5.38, 5.996, 15.564], [7.019, 1.578, 11.924], [2.998, 9.589, 15.747], [5.69, 9.347, 15.61], [2.087, 1.754, 15.081]]}, "run_times": ["melt and quench of 2 cells with the learned potential PET-MAD, 64 runs (165 atoms): 3,810 to 7,407 s each on 4 vCPUs (AMD EPYC).", "r²SCAN relaxation, 127 runs (165 atoms): 298 to 1,766 s each on 16 vCPUs (AMD EPYC, Intel Xeon).", "HSE06 single point, 4 runs (165 atoms): 636 to 881 s each on 16 vCPUs (AMD EPYC, Intel Xeon)."]}